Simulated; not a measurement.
{"formula": "CsLiRe2O8", "space_group": "P-3m1", "property": "electric field gradients and quadrupole couplings", "method": {"name": "r²SCAN", "program": "dft", "known_error": "In our tests on 74 crystals, 83 quadrupole couplings of various elements lay typically 10% from the measured ones, and within 25% four times in five, though small ones can be far off."}, "notes": ["The gradients are for atoms at rest. Vzz is the tensor's principal value of largest size. A coupling is the size of eQVzz/h, for the isotope's tabulated quadrupole moment Q (Stone, IAEA, INDC(NDS)-0833, 2021). A site's number counts its element's sites in the structure's order. The gradients are calculated with harder PAW data than usual, which can change the gradients at elements other than Re by about a tenth.", "Spin–orbit coupling is left out, which can move the gradients at and beside Re. In our tests it moved some heavy elements' by next to nothing, and Bi's in Bi₂Se₃ by over half.", "The remaining notes are on the crystal's structure and ground state.", "The gap in r²SCAN is typically 20 to 30% too narrow, by our tests."], "structure": {"cell": {"a": 5.807, "c": 7.869}, "sites": [["Cs", "1a", 0, 0, 0], ["Li", "1b", 0, 0, 0.5], ["Re", "2d", "1/3", "2/3", 0.2734], ["O", "2d", "1/3", "2/3", 0.0534], ["O", "6i", 0.1704, 0.8296, 0.3425]], "relaxed_in": "r²SCAN", "starting_structure": "a calculated one from the Alexandria database"}, "values": {"sites": {"Cs": {"Vzz_1e21_V_per_m2": -7.6, "asymmetry": 0.0, "isotope": "133Cs", "quadrupole_coupling_size_MHz": 0.631, "highest_NQR_line_MHz": 0.135}, "Li": {"Vzz_1e21_V_per_m2": 0.011, "asymmetry": 0.0, "isotope": "7Li", "quadrupole_coupling_size_MHz": 0.011, "highest_NQR_line_MHz": 0.005}, "Re": {"Vzz_1e21_V_per_m2": 7.44, "asymmetry": 0.0, "Vzz_axis": "along c (towards a neighbouring O)", "isotope": "187Re", "quadrupole_coupling_size_MHz": 349, "highest_NQR_line_MHz": 105}, "O1": {"Vzz_1e21_V_per_m2": 2.63, "asymmetry": 0.0, "isotope": "17O", "quadrupole_coupling_size_MHz": 1.62, "highest_NQR_line_MHz": 0.487}, "O2": {"Vzz_1e21_V_per_m2": 2.53, "asymmetry": 0.23, "isotope": "17O", "quadrupole_coupling_size_MHz": 1.57, "highest_NQR_line_MHz": 0.466}}}, "ground_state": {"method": "r²SCAN", "program": "dft", "energy_above_hull_meV_per_atom": 12, "magnetic_order": "none"}, "notes_on_the_results": {"notes": ["By Löwdin's projections, Re's d orbitals hold 4.60 electrons, and dxy + dx²−y² − (dxz + dyz)/2 − dz² is +0.01, with z along the axis of Vzz. These counts move charge from anions to cations, so they compare only between sites with like neighbours, and to about 0.03 electron. A positive imbalance makes Vzz more positive, but uneven p orbitals, which aren't counted, often outweigh it."]}, "run_times": {"this_property": ["r²SCAN single point with electric field gradients (12 atoms, 240 k-points, 800 eV cutoff): 65 s on 4 vCPUs (Intel Xeon).", "r²SCAN single point (12 atoms, 240 k-points): 21 s on 4 vCPUs (Intel Xeon).", "Together these used 5.7 vCPU-minutes."]}}